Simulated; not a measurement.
{"formula": "LaTiTaO6", "space_group": "C2", "property": "spin–orbit splittings at the band edges", "method": {"name": "r²SCAN with spin–orbit coupling", "program": "dft", "known_error": "In our tests on 11 semiconductors with no atom heavier than tellurium, r²SCAN's split-off energies were typically 5% under the measured ones (in Carrier and Wei, arXiv:cond-mat/0403409), while its gaps are usually too narrow, and its spin splittings have had only one test against measurement (Sakano et al., arXiv:1205.3005)."}, "notes": ["The bands, and so the gap, were made self-consistent with spin–orbit coupling, with no atom moved.", "Coordinates of k are in the reciprocal axes of the conventional cell.", "The remaining notes are on the crystal's structure and ground state.", "In a wide-gap oxide of Ti, V, Nb, Ta, Mo or W, the gap in r²SCAN is typically 0 to 15% below the measured edge of absorption, by our tests."], "structure": {"cell": {"a": 11.226, "b": 8.861, "c": 5.272, "beta": 115.09}, "sites": [["La", "2a", 0, 0, 0], ["La", "2b", 0, 0.3877, 0.5], ["Ti", "4c", 0.2365, 0.6112, 0.2022], ["Ta", "4c", 0.2336, 0.7755, 0.6989], ["O", "4c", 0.1405, 0.1536, 0.4007], ["O", "4c", 0.1411, 0.2347, 0.8997], ["O", "4c", 0.1418, 0.6124, 0.7944], ["O", "4c", 0.1413, 0.7723, 0.2887], ["O", "4c", 0.1412, 0.9398, 0.7733], ["O", "4c", 0.146, 0.4515, 0.2789]], "relaxed_in": "r²SCAN", "starting_structure": "a calculated one from the Materials Project"}, "values": {"r²SCAN_gap_without_the_coupling_eV": 3.93, "r²SCAN_gap_with_the_coupling_eV": 3.91, "valence_top_at": "near k = (0, 0.61, 0)", "conduction_bottom_at": "near k = (0.42, 0.42, −0.46)", "valence_spin_splitting_meV": 20, "conduction_spin_splitting_meV": 9, "conduction_spin_splitting_coefficient_α_eV_Å": 0.07}, "ground_state": {"method": "r²SCAN", "program": "dft", "energy_above_hull_meV_per_atom": 16, "magnetic_order": "none"}, "notes_on_the_results": {"notes": ["Without the coupling, neither edge is a threefold level that lies clear of the other bands, so no split-off energy is given.", "Spins at the valence edge: the band's two branches lie 20 meV apart, with their spins along [0 1 0]. The edge is a valley away from the k-points at which time reversal makes them meet, so it has no linear coefficient. Of such points the band comes nearest to the edge at Γ, 63 meV lower, near which its branches part by 2αk, with α of 0.10 eV Å roughly across [0 0 1] and next to nothing along it.", "Spins at the conduction edge: the band's two branches lie 8.6 meV apart. The edge lies 0.082 Å⁻¹ from the zone-boundary point k = (0.5, 0.5, −0.5), where time reversal makes them meet, and 2.6 meV lower than the band there. Near that point they part by 2αk, with a linear coefficient α of 0.07 eV Å roughly along [0 1 −3] and next to nothing across it. The spins keep mostly to one axis, roughly along [3 2 −3]. Their component along it makes up 100% of their squared length, with each direction of k weighted by its splitting squared. The points that are equivalent to it, or nearly, have other axes, and over them all the share is 81%. Rashba's pattern makes up 16% of the spins' squared length, with the same weights.", "The remaining notes are on the crystal's structure and ground state.", "The crystal lies 16 meV per atom above another structure of this formula, one from the Materials Project in space group Pna2_1."]}, "run_times": {"this_property": ["r²SCAN+SOC single point with band energies (18 atoms, 36 k-points, with a search for the band edges over many further k-points): 60 s on 16 vCPUs (AMD EPYC)."]}}